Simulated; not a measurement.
{"formula": "AgRu2(P2O7)2", "space_group": "P-1", "property": "surface energy and work function", "of": {"face": "(0 0 1)", "termination": "half a plane of Ru, with O at 0.52 Å beneath it as cut"}, "method": {"name": "r²SCAN on a slab", "program": "dft"}, "notes": ["The cut leaves half of one plane on each side, and a face that ends in a whole plane can have very different values.", "The cut breaks 9.3 Ru–O (1.96 to 2.03 Å) bonds per nm², for the two new faces together.", "The slab is bare and stoichiometric. A learned potential (PET-OMat) chose its cut and starting positions, from which r²SCAN relaxed it, with its middle held.", "The remaining notes are on the crystal's structure and ground state.", "Without a U, r²SCAN can turn an insulating oxide or halide with moments into a metal.", "r²SCAN can give a metal moments that are too large, or that the real one lacks, and can choose the wrong order."], "caution": "Some of these results are doubtful; see the notes after them.", "values": {"surface_energy_J_per_m2": null, "work_function_eV": null}, "structure": {"cell": {"a": 4.803, "b": 6.994, "c": 8.002, "alpha": 91.06, "beta": 92.6, "gamma": 105.75}, "sites": [["Ag", "1a", 0, 0, 0], ["Ru", "1b", 0, 0, 0.5], ["Ru", "1e", 0.5, 0.5, 0], ["P", "2i", 0.0212, 0.6266, 0.7547], ["P", "2i", 0.3822, 0.7643, 0.3015], ["O", "2i", 0.1347, 0.3264, 0.0915], ["O", "2i", 0.1182, 0.8033, 0.6473], ["O", "2i", 0.184, 0.9024, 0.3047], ["O", "2i", 0.2043, 0.5453, 0.3524], ["O", "2i", 0.278, 0.5478, 0.801], ["O", "2i", 0.3721, 0.1902, 0.5653], ["O", "2i", 0.4705, 0.7527, 0.1211]], "relaxed_in": "r²SCAN", "starting_structure": "a calculated one from the Open Quantum Materials Database", "slab": {"atoms": 84, "thickness_A": 16.0, "surface_cell": {"a": 6.99, "b": 9.61, "gamma": 74.3}}}, "ground_state": {"method": "r²SCAN", "program": "dft", "energy_above_hull_meV_per_atom": 0, "magnetic_order": "ferromagnetic"}, "notes_on_the_results": {"notes": ["More than 3.5 Å below the face, neighbouring atoms move 0.5 Å against each other as the slab relaxes, so it may no longer be a piece of this crystal. So its figures are unreliable, and none is given as a value.", "The remaining notes are on the crystal's structure and ground state.", "The ground state leaves out spin–orbit coupling, which is strong on Ru, and can change or remove the moments, and with them the order and any gap."], "on_the_method": {"known_error": "None applies, since it gives no value."}}, "run_times": {"this_property": ["The learned potential PET-OMat, first guess at the structure, which DFT may not use (21 atoms): 13 s on 4 vCPUs (Intel Xeon).", "The learned potential PET-OMat, screening and relaxations of candidate slabs, 4 runs: from 4.0 min (at most 96 atoms, 1 face) to 9.5 min (at most 96 atoms, 13 faces) on 16 vCPUs (Intel Xeon), summing to 24 min.", "r²SCAN relaxation in a fixed cell, 5 runs (spin-polarised, cell with vacuum): from 6.3 min (42 atoms, 40 k-points, 9 steps) to 14 min (84 atoms, 20 k-points, 15 steps) on 16 vCPUs (AMD EPYC), summing to 45 min.", "r²SCAN single point, 10 runs (spin-polarised): from 2.0 min (21 atoms, 840 k-points) to 10 min (63 atoms, 72 k-points, cell with vacuum) on 16 vCPUs (AMD EPYC), summing to 52 min.", "Together these used 32 vCPU-hours.", "These runs were for 5 cuts of its faces together."]}}